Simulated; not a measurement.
{"property": "XPS core-level shifts at a defect", "host": "bulk 2H-WSe₂", "formula": "WSe2", "space_group": "P6_3/mmc", "defect": "P on a site of Se next to Ta on a site of W", "symbol": "P_Se–Ta_W(0)", "charge": 0, "method": "Every value is calculated by DFT, and not measured, in the plane-wave PAW program VASP 6.6.1. The cell has 120 sites, on the measured lattice (Schutte et al., Journal of Solid State Chemistry, 1987, doi:10.1016/0022-4596(87)90057-0), with one mean-value k-point, a cutoff of 320 eV and the PAW files P_GW, Se_GW, Ta_pv and W_sv. The start is the lowest state of this charge in an earlier search of many sites, shapes and spins, in r²SCAN and HSE06. Its relaxation is in the meta-GGA r²SCAN, as a closed shell. That state's bonds, charges and core levels are used to choose at most three atoms, within 5.5 Å of the defect. On that structure, r²SCAN, the screened hybrid HSE06 and the GGA PBEsol give each one's binding energy as the difference of two total energies (ΔSCF), without and with a whole core hole. Its electron leaves the cell, the valence electrons relax, and the atoms and the other core electrons are held. The hole has no spin, and there is no spin–orbit coupling. Such an energy holds a constant of the PAW file, so only its shift is given, from a reference in the same supercell. Our own code aligns each cell with the perfect one by its far atoms' core levels, and takes out the potential of a charged defect's images, as Kumagai and Oba's point charges (Phys. Rev. B 89, 195205) in the crystal's calculated static permittivity. Bader charges are from critic2, with the smooth valence density summed in the whole density's basins, so they can differ from all-electron ones. The warm-ups start from neutral atoms' density, which in a charged cell draws a harmless warning from VASP's mixer (BRMIX).", "definitions": "A positive shift is to a higher binding energy. It's that between two peaks of one sample, with one Fermi level, in the limit of few defects. A defect that moves the Fermi level also moves all the peaks together, which isn't counted. A charged defect's own potential is counted, with no screening by free carriers or by a nearby defect of the other sign. The initial-state part is from the Kohn–Sham core level in the ground state, and the screening part is the rest, which is negative where the electrons screen the hole better than at the reference. The final state is the one that an SCF with a closed shell reached, and there are no satellites, widths or intensities. Few atoms lie beside a dilute defect, so a shift doesn't show that its peak could be seen. A small v is a vacancy.", "lab_check": "This method missed its lab check, whose mark was a mean miss of 25%. On 36 shifts of a host's atom with one or two known bonds changed, r²SCAN's mean miss was 0.63 eV, or 56% of the measured shifts' mean size (59% in HSE06 and 52% in PBEsol). Of the 34 that were measured at 0.3 eV or more, it gave 33 the right sign and 1 almost no shift, but it gave the smaller shift of Si–H in silicon the wrong sign. All are lines of O, C, Si, Ge or As, so no metal's line was checked, and none was measured at a lone defect in a bulk crystal. They are of the same bond at a surface, at an interface or in a film, where its strain, screening and charge differ. Our shift was too large in 13 of the 14 where our defect was charged (mostly O–H), and too small in 15 of the 22 where it was neutral. On 6 shifts between two forms of a guest, mostly in heavily doped or implanted samples, r²SCAN's mean miss was 2.55 eV (89%), with every sign right. Most of that miss is from two shifts in SiO₂ between forms of opposite charge, which it made about 2.5 times too large.", "known_error": "In our tests in r²SCAN, a cell about twice as large moved 35 shifts at 16 charged defects by a mean 0.02 eV (1.5% of their mean size) and at most 0.08, and 12 shifts at 6 neutral ones by a mean 0.04 eV (6%) and at most 0.15, at a deep defect in silicon. A cutoff of 600 eV with harder PAW files for the light elements moved 20 shifts by a mean 0.01 eV (0.7%). Like atoms' core levels in the perfect cells differ by up to 0.04 eV, and mostly by under 0.01, so a shift of under 0.1 eV means little. Searching 61 defects again, with three times the random moves, found a lower state at 7 of their 183 stable charges (4%).", "notes": ["In our test on one pair of gas molecules, the frozen core of this PAW file for Ta made the Ta 4f shift 16% larger than all-electron ΔSCF's in PySCF.", "In our tests on a few gas molecules, the frozen core of this PAW file for P made P 2p shifts about 8% larger than all-electron ΔSCF's in PySCF."], "lines": [{"line": "Ta 4f", "atom": "Ta1", "which": "the defect's own Ta", "neighbours_in_r²SCAN": "1 P at 2.44 Å and 5 Se at 2.55 to 2.58 Å", "Bader_charge_in_r²SCAN_e": 1.52, "against": "the line of Ta_W(-1) in the same crystal", "no_value": {"r²SCAN": "With the core hole, the far atoms feel about half of the usual charge or less, by a rough test of ours. So unless a filled defect level is only polarised, the valence band may have given the defect much of an electron, leaving a hole spread over the cell, whose energy this cell can't give."}}, {"line": "P 2p", "atom": "P2", "which": "the defect's own P", "neighbours_in_r²SCAN": "2 W at 2.38 to 2.39 Å and 1 Ta at 2.44 Å", "Bader_charge_in_r²SCAN_e": -0.64, "against": "the line of P_Se(-1) in the same crystal", "no_value": {"r²SCAN": "With the core hole, holes spilt into the valence band."}}, {"line": "Se 3d", "atom": "Se9", "which": "the Se whose bonds the defect changes most, or one of several such, which is on or near a site of its own, 2.6 Å from the nearest part of the defect", "neighbours_in_r²SCAN": "2 W at 2.54 Å, 1 Ta at 2.58 Å and 1 P at 3.21 Å", "Bader_charge_in_r²SCAN_e": -0.61, "against": "the line of Se in the perfect crystal", "no_value": {"r²SCAN": "With the core hole, the far atoms feel about half of the usual charge or less, by a rough test of ours. So unless a filled defect level is only polarised, the valence band may have given the defect much of an electron, leaving a hole spread over the cell, whose energy this cell can't give."}}], "structure_in_r²SCAN": {"shape": "One Ta lies on a 6-fold site of W, with 1 P at 2.44 Å, 5 Se at 2.55 to 2.58 Å and 2 W at 3.28 Å. One P lies on a 3-fold site of Se, with 2 W at 2.38 to 2.39 Å and 1 Ta at 2.44 Å. Those two atoms are 2.44 Å apart.", "largest_force_eV_per_Å": 0.03, "triplet_above_the_closed_shell_at_this_structure_and_k_point_eV": 0.28, "nearest_and_most_shifted_atoms": {"columns": "atom, x, y and z (Å from the defect's middle), Bader charge (e), and initial-state shift (eV; P 2p, Se 3d, Ta 4f and W 4f) from its own site in the perfect crystal, or for one of the defect's own atoms from its reference", "rows": ["Ta1 0.000 0.965 -0.742 +1.52 +0.26", "P2 0.000 -0.965 0.742 -0.64 +0.52", "W3 1.611 -1.894 -0.749 +1.05 -0.31", "W4 -1.613 -1.894 -0.750 +1.05 -0.31", "Se5 -1.676 1.932 0.920 -0.62 -0.29", "Se6 1.680 1.937 0.918 -0.61 -0.29", "Se7 -1.681 1.932 -2.428 -0.62 -0.35", "Se8 1.684 1.937 -2.426 -0.62 -0.35", "Se9 -0.001 -0.958 -2.468 -0.61 -0.41", "Se10 1.633 -3.787 0.912 -0.54 -0.11", "Se11 -3.264 -0.923 0.906 -0.54 -0.10", "Se12 -1.638 -3.790 0.910 -0.54 -0.10", "Se13 3.266 -0.922 0.905 -0.55 -0.11", "W14 -1.655 3.824 -0.753 +1.07 -0.15", "W15 1.658 3.831 -0.753 +1.07 -0.14", "W16 -3.315 0.978 -0.748 +1.08 -0.12"]}, "references": {"P_Se(-1)": "One P lies on a 3-fold site of Se, with 3 W at 2.44 Å.", "Ta_W(-1)": "One Ta lies on a 6-fold site of W, with 6 Se at 2.56 Å and 2 W at 3.30 Å."}, "primitive_cell_Å": ["3.2820 0.0000 0.0000", "-1.6410 2.8423 0.0000", "0.0000 0.0000 12.9600"], "supercell_matrix": [[0, -4, 0], [1, 0, 1], [-5, -3, 0]], "nearest_image_Å": 13.1}, "run_times": ["r²SCAN relaxation in VASP, with core levels and a triplet's single point, 3 runs (120 atoms): 452 to 608 s each on 16 vCPUs (AMD EPYC, Intel Xeon).", "r²SCAN relaxation of the perfect cell in VASP, with core levels (120 atoms): 341 s on 16 vCPUs (AMD EPYC).", "r²SCAN single point in VASP, and its Bader charges in critic2, 4 runs (120 atoms): 173 to 278 s each on 16 vCPUs (AMD EPYC, Intel Xeon).", "r²SCAN single points without a core hole and with each, in VASP, from a semilocal warm-up, 4 runs (120 atoms): 286 to 720 s each on 16 vCPUs (AMD EPYC, Intel Xeon)."]}